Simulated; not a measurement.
{"formula": "K2GaSbBr6", "space_group": "R3", "property": "refractive index and optical absorption", "method": {"name": "r²SCAN+rVV10 by independent particles, moved to HSE06's gap, without excitons, local fields, phonons or spin–orbit coupling", "program": "dft", "known_error": "In our tests on 54 crystals with direct gaps over 1.2 eV, it missed the refractive index measured below the gap by 3% on average, while Abbe numbers were about a quarter too high, and absorption near the edge was often only half the measured."}, "notes": ["If p, d or f levels of Sb form a band edge, spin–orbit coupling mixes them, which can shrink the spread between polarisations.", "The onsets share the error of HSE06's gap. In our tests on 31 oxides and halides of Zn, Cd, Ga, In, Ge, Sn or Sb, HSE06's gap was nearly always narrower than the measured one, by 0.55 eV on average.", "The remaining notes are on the crystal's structure and ground state.", "With spin–orbit coupling a gap in r²SCAN+rVV10 is usually too narrow, so it needn't be nearer the real one than the gap without."], "caution": "Some of these results are doubtful; see the notes after them.", "structure": {"cell": {"a": 7.862, "c": 19.407}, "sites": [["K", "3a", 0, 0, 0], ["K", "3a", 0, 0, 0.493], ["Ga", "3a", 0, 0, 0.2165], ["Sb", "3a", 0, 0, 0.7132], ["Br", "9b", 0.0044, 0.4127, 0.4594], ["Br", "9b", 0.0828, 0.7304, 0.2939]], "relaxed_in": "r²SCAN+rVV10", "starting_structure": "a guess, made by putting other elements into a known structure and scaling its cell"}, "values": {"refractive_index_at_long_wavelengths": 2.35, "electronic_permittivity": 5.55, "refractive_index_at_589_nm": 2.74, "refractive_index_at_589_nm_by_polarisation": {"across c": 2.73, "along c": 2.75}, "birefringence_at_long_wavelengths": 0.027, "birefringence_at_589_nm": 0.019, "abbe_number": null, "onset_of_direct_absorption_at_1_per_μm_eV": 1.4, "onset_above_band_gap_eV": 0.04, "onset_of_direct_absorption_at_10_per_μm_eV": 2.17, "direct_absorption_at_589_nm_per_μm": 8.9, "efficiency_of_an_ideal_solar_cell_0.5_μm_thick_by_direct_absorption_percent": 31.8}, "ground_state": {"method": "r²SCAN+rVV10", "program": "dft", "energy_above_hull_meV_per_atom": 146, "magnetic_order": "none"}, "notes_on_the_results": {"notes": ["Every transition is moved up by 0.28 eV, which makes the least direct gap 1.36 eV, as in HSE06. That is also its band gap.", "The transition across r²SCAN+rVV10's least direct gap, at Γ, is allowed: its Kane energy 2|p|²/m is 4.88 eV, as a mean over polarisations (7.3 across c and 0.00 along c). That is summed over the 2 transitions within about 0.03 eV of the lowest.", "Some polarisation reaches 1 per μm at 1.38 eV, and at 1.54 eV all of them do, a spread of 0.16 eV. By axis, it is first reached at 1.38 eV across c and 1.54 eV along c.", "Up to 8 eV, the mean ε₂, smoothed by 0.1 eV, has peaks of 5.8 at 3.1 eV, 3.6 at 3.8 eV and 5.1 at 5.0 eV.", "Light of 589 nm lies above the direct gap, so the index there is the real part of a complex one, which we haven't tested and which can change fast with the wavelength. The mean index rises by 0.0704 from 656 to 486 nm, for an Abbe number of 24.7, which doesn't count, since the crystal absorbs at or near those wavelengths.", "Sunlight (AM1.5G) offers 34.4 mA/cm² above the band gap of 1.36 eV, of which a film 500 nm thick on a mirror, with no reflection at its front, absorbs 32.6. With only the radiative loss of a perfect absorber with that gap, a film's efficiency would be 31.8%.", "Spin–orbit coupling, which is left out, narrows the least direct gap by 0.29 eV, and may move the onsets by as much. The absorption at 589 nm could then be much stronger. A solar cell's efficiency could be far from this one.", "The remaining notes are on the crystal's structure and ground state.", "The crystal's relaxation moved far from the starting structure.", "At its size, the gap in r²SCAN+rVV10 is typically 20 to 40% too narrow, by our tests, and can be under half the real one."]}, "run_times": {"this_property": ["HSE06 single point with band energies (10 atoms, 50 k-points, bands at 1 k-point): 30 s on 16 vCPUs (Intel Xeon).", "r²SCAN+rVV10 single point with independent-particle optics (10 atoms, 4×4×4 k-mesh, 104 bands, k·p interpolation between the k-points): 62 s on 4 vCPUs (Intel Xeon).", "r²SCAN+rVV10 single point with independent-particle optics (10 atoms, 4×4×4 k-mesh, 1 k-point for the optics, 18 empty bands): 49 s on 4 vCPUs (Intel Xeon).", "Together these used 15 vCPU-minutes."]}}